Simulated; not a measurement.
{"formula": "Ba2IF3", "space_group": "P-3m1", "property": "effective masses", "method": {"name": "r²SCAN without spin–orbit coupling or phonons, as the bare bands' conductivity masses, averaged over each edge's carriers at 300 K", "program": "The DFT code and BoltzTraP2 26.3.1", "known_error": "In our tests against HSE06 with spin–orbit coupling, r²SCAN's mean masses were 8% off for the electrons of 12 semiconductors and 13% off for the holes of nine, which were mostly too light."}, "notes": ["A carrier's mass is the harmonic mean over directions.", "The distance to the next band is the least at one k-point, among the states within 0.1 eV of the edge.", "Spin–orbit coupling on its heavy atoms can change the masses markedly.", "Spin–orbit coupling splits a degenerate valence top, and can make the holes' density-of-states mass lighter.", "Values are capped at 50 mₑ. A heavier mass is only rough, and the interpolation's noise can make it far too light.", "The remaining notes are on the crystal's structure and ground state.", "The gap of a halide in r²SCAN is typically 25 to 35% too narrow, by our tests.", "With spin–orbit coupling a gap in r²SCAN is usually too narrow, so it needn't be nearer the real one than the gap without."], "values": {"electron_mass_mₑ": 0.52, "electron_masses_by_direction_mₑ": {"in the ab plane": 0.45, "along c": 0.8}, "electron_density_of_states_mass_mₑ": 0.79, "effective_density_of_conduction_states_at_300_K_per_cm3": 1.8e+19, "conduction_bottom_at": "Γ", "distance_to_the_next_conduction_band_eV": 0.41, "hole_mass_mₑ": 2.0, "hole_masses_by_direction_mₑ": {"in the ab plane": 1.3, "along c": "over 50"}, "hole_density_of_states_mass_mₑ": 5.4, "effective_density_of_valence_states_at_300_K_per_cm3": 3.1e+20, "valence_top_at": "A", "distance_to_the_next_valence_band_eV": 0.0}, "structure": {"cell": {"a": 4.491, "c": 8.164}, "sites": [["Ba", "2d", "1/3", "2/3", 0.3201], ["I", "1a", 0, 0, 0], ["F", "1b", 0, 0, 0.5], ["F", "2d", "1/3", "2/3", 0.6474]], "relaxed_in": "r²SCAN", "starting_structure": "a calculated one from the Open Quantum Materials Database"}, "ground_state": {"method": "r²SCAN", "program": "dft", "energy_above_hull_meV_per_atom": 22, "magnetic_order": "none"}, "notes_on_the_results": {"notes": ["The valence band comes within 0.02 eV of its top at Γ too.", "Holes, whose edge lies at A: 1.33 mₑ in the ab plane and 640 along c, with a harmonic mean of 1.99. Their band comes within 0.02 eV of that edge at Γ, where the gap counts as direct. Their density-of-states mass, with all bands and valleys, is 5.38 mₑ. Two bands meet at the edge, to within 5 meV."]}, "run_times": {"this_property": ["r²SCAN single point with band energies, 3 runs (6 atoms, 75 k-points): from 5 s (bands at 50 k-points) to 12 s (bands at 210 k-points) on 4 vCPUs (Intel Xeon), summing to 26 s.", "r²SCAN single point with band energies, 2 runs (6 atoms, 75 k-points, bands at 320 k-points): 5 s each on 16 vCPUs (Intel Xeon).", "BoltzTraP2, band interpolation and Boltzmann transport (6 atoms, 4 bands, 486 irreducible k-points): 7 s on 4 vCPUs (Intel Xeon).", "Together these used 4.9 vCPU-minutes."]}}